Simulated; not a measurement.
{"formula": "NbPd6Au2", "space_group": "P4_2/mnm", "property": "Mössbauer parameters", "of": {"nucleus": "197Au"}, "method": {"name": "r²SCAN", "program": "dft", "known_error": "Those of linear gold(I) were 11 to 38% too small, and those of square-planar gold(III) up to 1.9 mm/s off, most of all where the measured one is near zero."}, "notes": ["Spin–orbit coupling is left out, which can move the gradients at and beside Au. In our tests it moved some heavy elements' by next to nothing, and Bi's in Bi₂Se₃ by over half."], "structure": {"cell": {"a": 8.35, "c": 4.037}, "sites": [["Nb", "2a", 0, 0, 0], ["Pd", "4f", 0.3427, 0.3427, 0], ["Pd", "8i", 0.0041, 0.328, 0], ["Au", "4g", 0.3288, 0.6712, 0]], "relaxed_in": "r²SCAN", "starting_structure": "a calculated one from the Alexandria database"}, "values": {"sites": {"Au": {"isomer_shift_mm_per_s": null, "quadrupole_splitting_mm_per_s": -1.14, "Vzz_1e21_V_per_m2": -10.7, "asymmetry": 0.23, "Vzz_axis": "at right angles to c"}}}, "ground_state": {"method": "r²SCAN", "program": "dft", "energy_above_hull_meV_per_atom": 19, "magnetic_order": "none"}, "notes_on_the_results": {"notes": ["The parameters are for atoms at rest. Velocities are for the γ ray of 77.3 keV. The splitting has the sign of eQVzz, for the ground level's tabulated quadrupole moment Q of +547 mb (Stone, IAEA, INDC(NDS)-0833, 2021).", "At Au the isomer shift comes out as +2.39 mm/s.", "By Löwdin's projections in the DFT code, Au's d orbitals hold 9.63 electrons, and dxy + dx²−y² − (dxz + dyz)/2 − dz² is −0.05, with z along the axis of Vzz. These counts move charge from anions to cations, so they compare only between sites with like neighbours, and to about 0.03 electron. A positive imbalance makes Vzz more positive, but uneven p orbitals, which aren't counted, often outweigh it.", "The isomer shift is against a source in Pt, from the density at the nucleus by a straight line that is fitted to the measured shifts of 12 sites. It misses those by nearly a fifth of their range, so the shift isn't given as a value."]}, "run_times": {"this_property": ["r²SCAN single point with electric field gradients (18 atoms, 640 k-points): 2.3 min on 4 vCPUs (Intel Xeon).", "r²SCAN single point with electric field gradients on a coarser k-mesh as a check (18 atoms, 300 k-points): 98 s on 4 vCPUs (Intel Xeon).", "r²SCAN single point (18 atoms, 300 k-points): 1.8 min on 4 vCPUs (Intel Xeon).", "Together these used 23 vCPU-minutes."]}}